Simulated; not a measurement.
{"formula": "Si", "crystal": "Si", "space_group": "Fd-3m", "property": "how much a point defect lowers the lattice thermal conductivity", "of": {"defect": "Cl on Si's site", "site": "8a (0.125, 0.125, 0.125)", "charge": 1, "unpaired_electrons": 0, "guest's_distance_from_that_site_in_r²SCAN_Å": 0.34, "masses_amu": {"Cl": 35.4, "Si": 28.1}, "1e20_per_cm3_as_percent_of_the_atoms": 0.2}, "series": ["Defects on Si's site in Si, at a charge of +1, as scatterers of heat", "Cl on Si's site in Si, at each charge, as a scatterer of heat", "Cl on Si's site in different crystals, at a charge of +1, as a scatterer of heat"], "method": {"programs": "VASP 6.6.1 for the forces, phono3py 4.13 for three-phonon scattering and the Boltzmann equation, FourPhonon 1.3 for four-phonon scattering, and our own scripts for the sum over the three lowest branches, isotope scattering (by Tamura's formula), relaxations, force constants and T-matrix", "steps": ["The defect's spin and starting structure were taken from a separate search of ours in VASP, among several structures. By that search's energies in r²SCAN, set against HSE06's band edges, this is its stable charge for Fermi levels from 0.21 to 0.8 eV above the valence-band top, in a gap of 1.14 eV.", "It was relaxed in r²SCAN in supercells of 64 and 216 sites, and from r²SCAN's structure in HSE06 and in PBEsol in 64, each at that method's own lattice constants, in a uniform background charge. Since one k-point can distort a defect in the small supercell, r²SCAN relaxed it there with 4 symmetric ones, and the force that one alone then leaves was taken out of the other two methods' relaxations. Its distances and stretching constants are given for the large supercell in r²SCAN, and for the small one in the other two.", "In each of those, force constants were calculated for the guest and its first neighbours, and for any far-moved or spin-bearing atoms and their neighbours, by moves of ±0.02 Å, with symmetry used for equivalent atoms. HSE06 and PBEsol take the change from the small supercell to the large one from r²SCAN. Further out, to about 11 Å, the change in the force constants comes from the defect's strain and the pure crystal's third-order constants.", "Each phonon's rate of scattering is the T-matrix's, which holds to all orders for one defect in an endless crystal (after Mingo and others, 2010). It's averaged over the defect's orientations, multiplied by the concentration, and added to the phonon's other rates. A rate that is given for a frequency is a weighted mean over the phonons within about 12% of it, each scaled to it as the fourth power (or within about 20% and as the square, for the pure crystal's). So near a sharp resonance it can be far from the rate at that very frequency. Mass and bonds interfere, so their separate parts don't add up to the whole. A resonance here is a frequency at which one scattering channel's phase shift rises through an odd multiple of π/2, where that channel scatters as strongly as it can. It may be sharp or very broad, and is counted only if the shift goes on by at least 0.1π before it falls back. The shifts are found with the crystal's spectrum smoothed over about 0.2% of its highest frequency, so a resonance that needs a sharper feature of that spectrum, such as a flat band's edge, isn't counted. In 200 tests on coarser grids of frequencies and wavevectors, 96% gave the same result within 3%. In the others the lowest resonance moved by up to 60%, or was found on only one grid.", "The pure crystal was relaxed in each method, at 0 K and with no thermal expansion. HSE06's was relaxed in r²SCAN with the hybrid's change in the forces and stress added, as found in a supercell of 64 atoms.", "Its harmonic force constants come from moving each atom by ±0.02 Å, in r²SCAN in a supercell of 216 atoms. HSE06's and PBEsol's are those, plus the method's own difference from r²SCAN in 64 atoms. Each supercell has one k-point, away from Γ, and a cutoff of 420 eV.", "Its third- and fourth-order constants were fitted to the forces in small, randomly shaken supercells, in r²SCAN and in PBEsol. HSE06 has no fit of its own. It takes r²SCAN's, with the third order multiplied by 1.02, the ratio of the two methods' cubic forces in one shaken supercell.", "The conductivity is the lattice's alone, with three-phonon, four-phonon and natural isotope scattering, and is a mean over directions unless one is named. Relaxation times were summed over a mesh of 29,791 wavevectors, except in the three lowest branches, which our own script summed over 6,000 distinct ones that crowd towards Γ. There the three- and four-phonon rates are interpolated, with the three-phonon ones near Γ calculated on meshes two and four times as fine. For longer waves than were calculated, both are taken to fall as the square of the frequency. What the full solution of the Boltzmann equation adds to the relaxation times' result was taken from a mesh of 9,261 wavevectors, and the tunnelling between branches was added."], "known_error": "This method missed our pass mark against measurements at 300 K. For 11 impurities that give few free carriers, r²SCAN's added thermal resistivity is typically off by a factor of 1.6, either way, where the mark was 1.5. The worst three are off by 2.5 to 3, and the conductivity itself typically by 22%. Of 21 pairs of their samples that differ clearly, 15 are in the right order. A twelfth impurity gave no result. It's much worse for dopants that give free carriers. For five in Si, 3C-SiC and GaN, the measured added resistivity is typically four times r²SCAN's, and can be far more, probably because the carriers' own scattering is left out. So these values aren't those of a crystal with that many free carriers. The change in the force constants is cut off beyond the nearest atoms, in every method alike. Against r²SCAN's own forces for a frozen sound wave, on ten dopants, that put the bonds' part of the scattering off by about 10% in the middle of the acoustic band, and by a typical factor of 1.5 (2.7 at worst) at the lowest frequencies tested, either way. Against published calculations of 12 defects, r²SCAN's added resistivity is within 40% for nine. For three shallow dopants it's about two to four times smaller than theirs, which we haven't explained."}, "results": {"r²SCAN": {"mean_conductivity_at_300_K_without_free_carriers_W_per_m_K": {"pure": 159, "1e17 per cm³": 158, "1e18 per cm³": 149, "1e19 per cm³": 115, "1e20 per cm³": 54.3, "1e21 per cm³": 16.4}, "defects_per_cm3_that_lower_it_by": {"a tenth": 2e+18, "half": 3.8e+19}, "with_1e20_defects_per_cm3": {"fall_at_300_K_percent": 66, "added_thermal_resistivity_at_300_K_m_K_per_kW": 12, "conductivity_at_300_K_with_part_of_the_scattering_W_per_m_K": {"the change of mass alone": 153, "the change of the bonds alone": 55.2}, "other_conductivities_W_per_m_K": {"at 200 K": {"pure": 285, "with_defects": 72.4}, "at 400 K": {"pure": 110, "with_defects": 44.7}, "at 600 K": {"pure": 67.1, "with_defects": 33.2}, "with boundaries that limit free paths to 20 nm, at 300 K": {"pure": 17.9, "with_defects": 12.8}, "with boundaries that limit free paths to 100 nm, at 300 K": {"pure": 46.2, "with_defects": 22.6}, "with boundaries that limit free paths to 1000 nm, at 300 K": {"pure": 95.0, "with_defects": 31.7}}, "below_which_half_of_the_heat_is_carried_by_relaxation_times_at_300_K": {"frequency_THz": {"pure": 3.1}, "free_path_nm": {"pure": 370}}, "mean_scattering_rates_of_phonons_at_300_K_per_ns": {"1 THz": {"by_the_defects": 0.89, "by_their_mass_alone": 0.0018, "by_their_bonds_alone": 0.83, "in_the_pure_crystal": 0.95}, "1.5 THz": {"by_the_defects": 9.7, "by_their_mass_alone": 0.01, "by_their_bonds_alone": 6.9, "in_the_pure_crystal": 2.5}, "2 THz": {"by_the_defects": 430, "by_their_mass_alone": 0.036, "by_their_bonds_alone": 180, "in_the_pure_crystal": 5.5}, "3 THz": {"by_the_defects": 150, "by_their_mass_alone": 0.33, "by_their_bonds_alone": 150, "in_the_pure_crystal": 14}, "4 THz": {"by_the_defects": 170, "by_their_mass_alone": 2.4, "by_their_bonds_alone": 170, "in_the_pure_crystal": 41}, "6 THz": {"by_the_defects": 120, "by_their_mass_alone": 3.1, "by_their_bonds_alone": 120, "in_the_pure_crystal": 53}}}, "lowest_resonance": {"frequency_THz": 2.0}, "the_guest's_neighbours": [{"to": "1 Si", "distance_Å": 2.26, "stretching_constant_eV_per_Å2": 2.9}, {"to": "3 Si", "distance_Å": 2.86, "stretching_constant_eV_per_Å2": -0.3}], "Si's_neighbours_in_the_pure_crystal": [{"to": "4 Si", "distance_Å": 2.36, "stretching_constant_eV_per_Å2": 7.8}], "principal_stiffnesses_against_moving_that_atom_alone_eV_per_Å2": {"Cl": [1.1, 1.1, 4.0], "Si in the pure crystal": [13.8, 13.8, 13.8]}}, "HSE06": {"no_result": "In r²SCAN, its distortion in the large supercell is much like that in the small one, but turned or mirrored. So the force constants that HSE06 takes from r²SCAN don't fit its own, and no values are given."}, "PBEsol": {"no_result": "Relaxed in PBEsol with one k-point, it left r²SCAN's structure, so it was relaxed again with 4 symmetric ones. Its force constants, which have one k-point, then leave a distortion unstable, along which it gains under 1 meV with the symmetric ones. This defect's state depends on the k-points, so that may be the single one's doing, or a real distortion that the symmetric ones hide. Either way, no harmonic scattering rates can be given."}}, "agreement": "Fewer than two methods gave a result, so there's nothing to compare.", "structure": {"host": {"cell_in_Å": {"r²SCAN": {"a": 5.44}, "HSE06": {"a": 5.432}, "PBEsol": {"a": 5.436}}, "sites_in_r²SCAN": [["Si", "8a", 0.125, 0.125, 0.125]], "origin_choice": 2, "starting_structure": "a measured one from the Crystallography Open Database"}, "the_guest's_place_in_r²SCAN_as_fractions_of_the_cell": [0.089, 0.161, 0.161], "nearby_atoms_in_r²SCAN_in_Å_from_the_guest_with_x_along_a_and_y_in_the_plane_of_a_and_b": [["Cl", 0.0, 0.0, 0.0], ["Si", -1.3, 1.3, 1.3], ["Si", 1.77, -1.77, 1.38], ["Si", -1.38, -1.77, -1.77], ["Si", 1.77, 1.38, -1.77], ["Si", 0.22, 2.56, 2.55], ["Si", -2.55, -0.21, 2.55], ["Si", -2.55, 2.56, -0.21], ["Si", -2.55, -2.94, -0.17], ["Si", 2.95, 2.56, -0.17], ["Si", 0.17, 2.56, -2.95], ["Si", -2.55, -0.17, -2.95], ["Si", 0.17, -2.94, 2.55], ["Si", 2.95, -0.17, 2.55], ["Si", 2.94, -2.94, -0.23], ["Si", 0.23, -2.94, -2.94], ["Si", 2.94, -0.22, -2.94]]}, "notes": {"on all the methods": ["These values are for this defect alone, spread at random, with no clusters or precipitates. The higher concentrations may be far more than the crystal can dissolve.", "A charged defect comes with free carriers or with other defects that balance its charge, and their own scattering is left out, as is any heat that carriers conduct. For a shallow dopant, the free carriers can scatter more than the dopant does.", "Spin–orbit coupling is left out.", "In r²SCAN, the added resistivity at 1e20 per cm³ changes by 2.7% without the finest mesh of wavevectors, by relaxation times.", "The pure crystal's own force constants and scattering rates were calculated once beforehand, in 83 core-hours, which the runs below leave out.", "VASP prints its BRMIX warning once in a charged cell's first, rough run, since that starts from neutral atoms' density. That one is harmless."], "on r²SCAN": ["The guest is held so loosely that it would move by 0.20 Å (root mean square) along its softest direction at 300 K, against 0.07 Å in the pure crystal. Harmonic force constants describe that poorly, so these values are rough.", "In the large supercell it relaxed to roughly a turned or mirrored copy of its structure in the small one, with an atom 0.49 Å away from its place there. So only the large supercell's force constants are used."]}, "run_times": ["r²SCAN relaxation in VASP, 4 runs (64 to 216 atoms): 379 to 1,603 s each on 32 vCPUs (AMD EPYC).", "r²SCAN relaxation in VASP (64 atoms): 72 s on 16 vCPUs (AMD EPYC).", "r²SCAN force constants in VASP (64 atoms): 917 s on 16 vCPUs (AMD EPYC).", "the change in the force constants, and the supercell's stability, 8 runs: 1 to 2 s each on 4 vCPUs (AMD EPYC, Intel Xeon).", "r²SCAN force constants in VASP, 5 runs (216 atoms): 801 to 2,040 s each on 32 vCPUs (AMD EPYC, Intel Xeon).", "the T-matrix, and the Boltzmann equation in phono3py: 270 s on 16 vCPUs (Intel Xeon).", "the scattering's phase shifts, for any resonances: 80 s on 16 vCPUs (Intel Xeon).", "HSE06 relaxation in VASP, 2 runs (64 atoms): 221 to 1,255 s each on 16 vCPUs (AMD EPYC).", "HSE06 force constants in VASP (64 atoms): 1,711 s on 16 vCPUs (AMD EPYC).", "PBEsol relaxation in VASP, 5 runs (64 atoms): 26 to 211 s each on 16 vCPUs (AMD EPYC, Intel Xeon).", "PBEsol force constants in VASP, 5 runs (64 atoms): 135 to 338 s each on 16 vCPUs (AMD EPYC, Intel Xeon).", "PBEsol relaxation in VASP, 3 runs (64 atoms): 162 to 505 s each on 32 vCPUs (AMD EPYC)."]}